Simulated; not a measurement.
{"formula": "Y6As3TeSe2", "space_group": "C2/m", "property": "Bader charges", "method": {"name": "r²SCAN+rVV10, with Bader's analysis of the density", "program": "our DFT code", "known_error": "In our tests on over 100 crystals, our DFT code's and VASP's mean charges of an element differed by 0.01 e in the median, and by about 0.3 e at most, in perchlorates, where our DFT code's match a calculation with all the electrons."}, "notes": ["A Bader charge is not an oxidation state: in a salt it's usually smaller, and in an alloy it also counts how the atoms share the space.", "Our own script averages the atoms' charges, and gives any maximum of the density on a bond between two like atoms of a non-metal or metalloid to those atoms.", "Electrons between the atoms, as in an electride, count as an atom's unless the density has a maximum there.", "The values leave out spin–orbit coupling."], "values": {"mean_charges_e": {"Y": 1.75, "As": -1.99, "Te": -1.45, "Se": -1.54}, "mean_basin_volumes_Å3": {"Y": 16.0, "As": 33.2, "Te": 38.2, "Se": 33.2}}, "structure": {"cell": {"a": 18.063, "b": 4.117, "c": 8.308, "beta": 103.89}, "sites": [["Y", "4i", 0.1642, 0, 0.0909], ["Y", "4i", 0.1746, 0, 0.5781], ["Y", "4i", 0.4978, 0, 0.7699], ["As", "2a", 0, 0, 0], ["As", "4i", 0.335, 0, 0.668], ["Te", "2c", 0, 0, 0.5], ["Se", "4i", 0.3324, 0, 0.1656]], "relaxed_in": "r²SCAN+rVV10", "starting_structure": "a calculated one from the Alexandria database"}, "ground_state": {"method": "r²SCAN+rVV10", "program": "our DFT code", "energy_above_hull_meV_per_atom": 17, "magnetic_order": "none"}, "run_times": {"this_property": ["Our DFT code, r²SCAN+rVV10 single point with Bader charges (12 atoms, 288 k-points): 20 s on 16 vCPUs (AMD EPYC)."]}}